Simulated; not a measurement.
{"formula": "LaCo4Si4", "space_group": "I4/m", "property": "relaxed structure and formation energy", "method": {"name": "r²SCAN", "program": "dft", "known_error": "On magnetic metals in our tests, it missed measured formation enthalpies by 0.08 eV per atom and volumes by 2% on average. Its competing phases and elements may have used any of our builds. Put on one zero, their energies agreed within 0.13 meV per atom in nine of ten, but about one magnetic run in fifty ended in another state."}, "notes": ["A learned potential took the relaxation's first steps, and DFT finished it. No distortion of lower symmetry was looked for, except any that an order of spins or orbitals brings, so the crystal may be unstable against one.", "The hull is built from a list of measured and predicted phases of these elements, in the same method. Most of those were relaxed by a learned potential and then loosely by DFT, which in a few left the potential's cell as it was.", "In our tests the cohesive energies of 22 transition metals missed by 0.4 eV per atom on average, and a compound carries its elements' errors in proportion.", "The states at the Fermi level are averaged over about 0.1 eV.", "The formation energy is relative to double hcp La, ferromagnetic fcc Co (lower in r²SCAN than its usual form) and diamond Si.", "Our list of phases has no other structure of this formula, so none was compared.", "r²SCAN puts the magnetic metals Cr, Fe and Co too low in energy beside many of their compounds, so one that has been made can seem unstable, most of all where that element is among its competing phases. In our tests, the formation energies of CoSb, Co₂P, Zr₂Co, HfCo₂, FeGe, FeSi and Cr₃Si lay about 0.1 to 0.2 eV per atom above measured ones, but those of Pt's alloys with Cr or Fe (CrPt₃, FePt, FePt₃ and Fe₃Pt) lay about as far below.", "r²SCAN can give a metal moments that are too large, or that the real one lacks, and can choose the wrong order."], "caution": "Some of these results are doubtful; see the notes after them.", "structure": {"cell": {"a": 7.863, "c": 4.144}, "sites": [["La", "2a", 0, 0, 0], ["Co", "8h", 0.1135, 0.3934, 0], ["Si", "8h", 0.21, 0.6635, 0]], "relaxed_in": "r²SCAN", "before_relaxation": {"source": "a calculated one from the Alexandria database", "space_group": "I4/m", "cell": {"a": 7.91, "c": 4.139}, "sites": [["La", "2a", 0, 0, 0], ["Co", "8h", 0.1209, 0.3948, 0], ["Si", "8h", 0.2124, 0.6609, 0]]}}, "values": {"formation_energy_eV_per_atom": -0.504, "energy_above_hull_meV_per_atom": 72, "cohesive_energy_eV_per_atom": 5.12, "band_gap_eV": 0.0, "states_at_fermi_level_per_eV_per_atom": 0.28, "unenhanced_sommerfeld_coefficient_mJ_per_K2_per_mol_of_atoms": 0.66, "density_g_per_cm3": 6.31, "volume_Å3_per_atom": 14.23, "magnetic_order": "antiferromagnetic", "kind_of_order_is_decided_in_this_method": false, "net_moment_μB_per_formula_unit": 0.0, "dimensions_of_bonding": 3, "is_polar": false, "nearest_neighbours_Å": {"Co–Si": 2.26, "La–Si": 3.12}, "neighbours": {"La": "12 Si (4 at 3.12 and 8 at 3.34 Å) and 4 Co at 3.22 Å", "Co": "5 Si (3 at 2.26, 1 at 2.27 and 1 at 2.58 Å), 5 Co (1 at 2.45 and 4 at 2.70 Å) and 1 La at 3.22 Å", "Si": "5 Co (3 at 2.26, 1 at 2.27 and 1 at 2.58 Å), 2 Si at 2.56 Å and 3 La (1 at 3.12 and 2 at 3.34 Å)"}, "lowest_mixture_of_other_formulas": [{"formula": "LaCo2Si2", "space_group": "I4/mmm", "share_of_atoms": 0.556, "formation_energy_eV_per_atom": -0.653, "structure_is_from": "the Materials Project"}, {"formula": "CoSi", "space_group": "P2_13", "share_of_atoms": 0.444, "formation_energy_eV_per_atom": -0.479, "structure_is_from": "the Materials Project"}], "energy_above_that_mixture_meV_per_atom": 72}, "notes_on_the_results": {"notes": ["The magnetic order is undecided, since the lowest states are too close to rank with confidence.", "In its magnetic order, a distortion strains the crystal by up to 0.3%, which is averaged out in the structure that is given.", "It has no gap, as the valence and conduction bands overlap, by at least 0.69 eV."]}, "run_times": {"relaxation_and_ground_state": ["The learned potential PET-OMat, first guess at the structure, which DFT may not use (9 atoms): 16 s on 4 vCPUs (Intel Xeon).", "r²SCAN single point, 5 runs (9 atoms): from 9 s (320 k-points, light settings) to 28 s (768 k-points) on 4 vCPUs (Intel Xeon), summing to 89 s.", "r²SCAN single point, 16 runs (spin-polarised): from 6 s (9 atoms, 768 k-points, light settings) to 58 s (36 atoms, 192 k-points, light settings) on 16 vCPUs, summing to 6.1 min.", "r²SCAN relaxation, 10 runs: from 9 s (9 atoms, 320 k-points, 7 steps) to 2.0 min (18 atoms, 192 k-points, spin-polarised, 7 steps) on 16 vCPUs, summing to 8.6 min.", "r²SCAN single point with band energies, 2 runs (18 atoms, 384 k-points, spin-polarised): 34 s (bands at 45 k-points) and 84 s (bands at 239 k-points) on 16 vCPUs (AMD EPYC).", "Together these used 4.6 vCPU-hours."]}}